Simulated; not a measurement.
{"property": "binding of a point defect to a dislocation", "host": "C", "host_structure": "diamond-cubic", "dislocation": "Lomer edge dislocation", "burgers_vector": "1/2⟨110⟩, 2.52 Å long", "line": "⟨110⟩", "glide_plane": "{001}", "form": "5/7 ring (rings as seen along the line)", "defect": "interstitial B", "series": ["Interstitials at the Lomer edge dislocation in diamond, by defect", "Interstitial B at the dislocations of diamond, by dislocation", "Interstitial B at the Lomer edge dislocation in diamond-cubic elements, by host"], "definition": "The defect's energy in the perfect crystal less that at its best place found at the core, each over the same cell without it, so that a positive value means attraction. The defect is defined by the atoms added and removed, and may take any shape. The main value has the Fermi level at the middle of each method's own gap, and on each side the charge that HSE06 makes stable there, among those found. The cores' own bands keep their filling.", "cell": "A periodic cell of 560 atoms, 10.1 Å long along the line, has two straight dislocations of opposite sign. Each lies 12 Å from the nearest other, and the cell was strained to cancel its mean stress, except along the line. One dislocation takes the defect.", "method": "Plane-wave PAW DFT in our DFT code, at 0 K, with no vibrations or spin–orbit coupling. Every run has a cutoff of 330 eV (the middle of its fade, and below the program's default for many elements) and Gaussian smearing of 0.01 eV. r²SCAN relaxed the structures, at its own lattice. The values in HSE06 and a dielectric-dependent r²SCAN hybrid (17.3% exact exchange, which is 1/ε∞ in r²SCAN) are single points on those. Each supercell's energy follows our DFT code's search for lower electronic states, magnetic ones included. The reference is a perfect supercell of 576 atoms with the same length along the line. Forces are under 0.02 eV/Å, at the k-point (¼, ¼, ¼). Charged cells have Kumagai and Oba's correction, with r²SCAN's static permittivity (a mean of 5.8), and the two cells are aligned by the potential at the atoms farthest from the cores. A charge counts only where our own test finds its carriers bound to the defect, and not spread through the cell or along a core. A carrier that only a hybrid's own relaxation would trap is missed.", "search": "At the core the learned potential PET-MAD made 91 relaxations, from unlike hollows and other places and from random leaps. At each charge of the main search another learned potential relaxed 71 starts. In 184 more in all, the interstitial had changed places with a near atom. DFT relaxed 21 structures: the lowest of those, and at other charges its own lowest. The perfect crystal was searched likewise, with 21 in DFT.", "known_errors": "This kind of calculation missed its small check against measurements. In Si, r²SCAN binds neutral O 44% and neutral B 90% more strongly than measured, and neutral Au 53% more weakly, though measurements average over sites. A weaker check of sites, mostly against images of nitride alloys, passed with 9 of 10: in eight cases in GaN, AlN and diamond (four from one experiment) r²SCAN puts the solute on the observed side of the core, as its size alone would, and in GaN it picks the dislocation that gathers more Al, but not the one that gathers more Mg. Binding energies in other hosts, and the charge levels, are unchecked. In 15 repeats, a cell with 1.8 times the atoms changed r²SCAN's binding by 0.025 eV (3%) on average, and by up to 0.08 eV (20%) for a charged dopant in GaAs. In 5, a longer line changed it by 0.016 eV (1%) on average. In 29 random cases, two searches from different seeds, one twice as wide and neither with exchanges of atoms, gave main values within 0.05 eV in 25. For a vacancy and an interstitial in SiC they differed by 0.6 and 0.7 eV (19 and 66%). In 6 cases the energy at some charge differed by over 0.1 eV, so the other charges and the levels are less sure. On 67 bindings in 14 semiconductors, r²SCAN in VASP differed by 0.024 eV (2%) on average, and at most by 0.18 eV (43%), for Cu in InP. That leaves out five in which VASP ended in another spin state, and those in which it gave no value. In 58 tests of r²SCAN, PBEsol and RPBE on small cells, these settings gave forces within 0.5% of those at 600 eV with the default cores.", "doubts": ["Some of these results are doubtful; see the notes after them."], "charge": {"at_the_core": -1, "in_the_perfect_crystal": -1}, "binding_energy_eV": {"r²SCAN": 7.61, "HSE06": 7.73, "dielectric-dependent r²SCAN hybrid": 7.81}, "agreement": "All find attraction. They span 0.20 eV, or 3% of their mean size.", "by_charge": {"+3": {"r²SCAN at the core": "not calculated", "r²SCAN in the perfect crystal": "10 C at 1.60–1.87 Å, 0.0 μB, and metastable, as freeing carriers to a band gains 2.56 eV"}, "+2": {"r²SCAN at the core": "not calculated", "r²SCAN in the perfect crystal": "leaves holes in a band"}, "+1": {"r²SCAN at the core": "2 C at 1.37–1.39 Å, 0.0 μB, and metastable, as freeing carriers to a band gains 0.24 eV", "r²SCAN in the perfect crystal": "4 C at 1.49–1.62 Å, 0.0 μB"}, "0": {"r²SCAN at the core": "5 C at 1.60–1.85 Å, 1.0 μB", "r²SCAN in the perfect crystal": "5 C at 1.53–1.90 Å, 1.0 μB", "binding_eV": {"r²SCAN": 6.93, "HSE06": 7.03}}, "−1": {"r²SCAN at the core": "4 C at 1.62–1.91 Å, 2.0 μB", "r²SCAN in the perfect crystal": "4 C at 1.59–1.62 Å, 0.0 μB", "binding_eV": {"r²SCAN": 7.61, "HSE06": 7.73}}, "−2": {"r²SCAN at the core": "4 C at 1.62–1.90 Å, 1.0 μB", "r²SCAN in the perfect crystal": "4 C at 1.59–1.61 Å, 1.0 μB, and metastable, as freeing carriers to a band gains 0.12 eV"}, "−3": {"r²SCAN at the core": "not calculated", "r²SCAN in the perfect crystal": "4 C at 1.59–1.61 Å, 0.0 μB, and metastable, as freeing carriers to a band gains 1.01 eV"}}, "charge_levels": {"about": "Transitions between the charges that count, in eV above the perfect crystal's valence edge, so with no shallow, hydrogen-like ones. HSE06 has only the charges that r²SCAN makes stable in or near its gap, at the core or in the crystal. The core's are given only within the window in which the clean core stays neutral, as judged by the clean array's bands and by opening a bond to trap two carriers.", "r²SCAN": {"crystal's_gap": 4.38, "in_the_perfect_crystal": {"+1/0": 0.69, "0/−1": 1.94}, "window": [0.05, 3.5], "at_the_core": {"0/−1": 1.27, "−1/−2": 3.2}, "binding_eV_with_the_Fermi_level_at_the_window's_ends": [6.29, 7.91]}, "HSE06": {"crystal's_gap": 5.29, "in_the_perfect_crystal": {"+1/0": 1.15, "0/−1": 2.49, "−1/−2": 5.09}, "window": [0.03, 4.49], "at_the_core": {"+1/0": 0.35, "0/−1": 1.79, "−1/−2": 3.81}, "binding_eV_with_the_Fermi_level_at_the_window's_ends": [6.22, 8.42]}}, "by_place": {"about": "r²SCAN's binding at each unlike place that it relaxed, with the charge +1 there and in the perfect crystal. ", "columns": ["x from the core's middle (Å)", "y", "the clean site's volume (% over the crystal's)", "nearest atoms", "binding (eV)"], "rows": [[-0.6, -0.9, 13.6, "2 C at 1.37–1.39 Å", 6.0], [-0.1, -2.5, 17.4, "5 C at 1.62–1.90 Å", 5.91]]}, "structures_in_r²SCAN": {"about": "Of the main states. Atoms are given in Å from the guest, with z along the line, and at the core y normal to {001}. The crystal's nearest neighbours are 1.54 Å apart. An interstitial's clean site is the six nearest atoms of the clean cell. A Löwdin charge depends on its basis, and suits only a comparison of the two places.", "clean_core": {"period_ang": 2.52, "in_5.03_ang_of_line": {"rings_of_3_4_5_or_7_atoms": {"5": 4, "7": 4}, "atoms_without_their_four_usual_neighbours": {}}, "shortest_and_longest_bonds_ang": {"C–C": [1.44, 1.79]}, "least_and_greatest_bond_angle_deg": [98, 129]}, "at_the_core": {"ang_from_the_core's_middle": 1.5, "side": "away from the extra half-plane (stretched)", "clean_site's_Voronoi_volume_percent_over_the_crystal's": 18.4, "electron's_potential_energy_at_the_clean_site_over_the_far_atoms'_eV": -0.52, "nearest_atoms": "4 C at 1.62–1.91 Å", "host_atoms_that_moved_over_0.3_bonds": 2, "Lowdin_charge_e": 0.0, "moment_added_to_the_cell_muB": 2.0, "guest's_Hirshfeld_moment_muB": 0.01, "charge_correction_eV": 0.2, "atoms": ["B 0.00 0.00 0.00", "C -0.03 -0.96 1.30", "C 0.08 -1.04 -1.24", "C 1.55 0.87 0.02", "C -1.67 0.92 0.01", "C 0.33 -0.19 -2.51", "C -0.02 -0.04 2.55", "C -1.31 -1.91 -1.26", "C 1.28 -1.93 1.29", "C -1.34 -1.91 1.29", "C 1.32 -1.98 -1.22", "C -0.56 0.82 -2.49", "C 1.73 1.73 -1.23", "C 2.74 -0.13 0.02", "C 1.70 1.74 1.28"]}, "in_the_perfect_crystal": {"nearest_atoms": "4 C at 1.59–1.62 Å", "host_atoms_that_moved_over_0.3_bonds": 3, "Lowdin_charge_e": -0.04, "moment_added_to_the_cell_muB": 0.0, "guest's_Hirshfeld_moment_muB": 0.01, "charge_correction_eV": 0.21, "atoms": ["B 0.00 0.00 0.00", "C -0.73 0.52 -1.31", "C 1.51 0.52 -0.04", "C 0.01 -1.60 -0.03", "C -0.79 0.31 1.37", "C 2.21 -0.02 1.21", "C -2.16 -0.02 -1.29", "C 0.01 -0.02 -2.55", "C 0.74 -2.10 1.23", "C -0.44 2.39 0.76", "C -1.44 -2.10 -0.03", "C 0.01 -0.12 2.55", "C -2.22 -0.12 1.27", "C 2.21 -0.01 -1.30", "C 0.74 -2.09 -1.28", "C -0.98 1.67 1.69", "C -0.70 2.06 -1.41", "C 1.58 2.06 -0.12"]}}, "notes_on_the_results": {"doubts": ["So whatever happens over about 5 Å from a core may owe more to the cell than to a lone dislocation."]}, "run_times": ["r²SCAN relaxation of the host alone in the dipole's cell, with a search for lower electronic states, in our DFT code (560 atoms): 339 s on 8 vCPUs (AMD EPYC).", "a search of a defect's sites and shapes, with the learned potential PET-MAD, 2 runs (560 to 576 atoms): 736 to 2,996 s each on 16 vCPUs (AMD EPYC, Intel Xeon).", "r²SCAN relaxation of the defect in the dipole's cell, with a search for lower electronic states, in our DFT code, 21 runs (561 atoms): 15 to 75 s each on one H100.", "relaxations with a learned potential, and not DFT, 21 runs (561 to 577 atoms): 9 to 34 s each on one shared H100.", "r²SCAN relaxation of the host after the guest has left, in the dipole's cell, with a search for lower electronic states, in our DFT code, 7 runs (560 atoms): 15 to 76 s each on one H100.", "HSE06 single point of the defect in the dipole's cell, with a search for lower electronic states, in our DFT code, 4 runs (561 atoms): 24 to 44 s each on one H100.", "HSE06 single point of the host alone in the dipole's cell, with a search for lower electronic states, in our DFT code (560 atoms): 21 s on one H200.", "r²SCAN relaxation of carriers that the clean core traps, in the dipole's cell, with a search for lower electronic states, in our DFT code, 2 runs (560 atoms): 445 to 2,390 s each on 8 vCPUs (AMD EPYC).", "dielectric-dependent r²SCAN hybrid single point of the defect in the dipole's cell, with a search for lower electronic states, in our DFT code (561 atoms): 41 s on one H100.", "dielectric-dependent r²SCAN hybrid single point of the host alone in the dipole's cell, with a search for lower electronic states, in our DFT code (560 atoms): 33 s on one H200.", "r²SCAN relaxation of the host alone in the perfect supercell, with a search for lower electronic states, in our DFT code (576 atoms): 261 s on 8 vCPUs (AMD EPYC).", "r²SCAN relaxation of the defect in the perfect supercell, with a search for lower electronic states, in our DFT code, 21 runs (577 atoms): 14 to 64 s each on one H100.", "HSE06 single point of the defect in the perfect supercell, with a search for lower electronic states, in our DFT code, 4 runs (577 atoms): 22 to 45 s each on one H100.", "HSE06 single point of the host alone in the perfect supercell, with a search for lower electronic states, in our DFT code (576 atoms): 25 s on one H200.", "dielectric-dependent r²SCAN hybrid single point of the defect in the perfect supercell, with a search for lower electronic states, in our DFT code (577 atoms): 27 s on one H100.", "dielectric-dependent r²SCAN hybrid single point of the host alone in the perfect supercell, with a search for lower electronic states, in our DFT code (576 atoms): 42 s on one H200."]}